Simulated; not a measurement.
{"material": "Ag₃In on ZnO(0001)", "family": "contacts to zinc oxide and gallium oxide", "design": {"semiconductor": "ZnO", "face": "(0001)", "contact": "Ag3In"}, "name": "Ag₃In on ZnO(0001)", "semiconductor": "ZnO", "semiconductor_face": "(0001)", "contact": "Ag3In", "contact_structure": "relaxed from COD 1510013", "contact_space_group": "Pm-3m", "spin": "none, so any magnetic order is left out", "terminating_element": null, "segregated_element": null, "method": "Periodic cells of alternating semiconductor and contact, each with two interfaces and its own orientation of the contact, which takes the strain. The learned potential PET-MAD chose each cell's endings and arrangement. Our DFT code then relaxed all but the semiconductor's middle in r²SCAN (PAW, 480 eV). A barrier joins r²SCAN's Fermi level to the bulk's HSE06 band edges through the electrostatic potential in that middle, with spin–orbit coupling in the valence edge. It is the named face's, and the interface energy is the mean of that face's and the opposite one's. The interface energy is against the bulk semiconductor and the strained contact, whose strain energy is the learned potential's, at the chemical potentials given, which are in the middle of any range that is left free, and against the pure element for any added atoms. That with no reservoir has each cell at the potentials that favour it least, of those that the two crystals allow. A relaxation has settled once its forces are under 0.12 eV/Å and the next step promises under 0.03 eV, or once they are under 0.35 eV/Å and two steps have gained under 0.03 eV.", "check_against_measurements": {"summary": "This method failed its comparison with measurements on such contacts. Against published electron barriers of 28 contacts on ZnO and β-Ga₂O₃, it was 0.57 eV off (root mean square), and 0.28 eV too low on average. The difference between two contacts was 0.75 eV off, which is worse than the 0.25 eV of predicting none, as it makes barriers vary with the metal far more than measured ones do. Compounds and interface energies are unchecked. That comparison came before the search was made to favour stoichiometric faces, and a rerun of most of its cases was still worse than predicting none. The calculated gaps of ZnO and β-Ga₂O₃ are only 2.50 and 4.19 eV, against a measured 3.35 (as quoted in Allen's thesis, University of Canterbury, 2008) and 4.88 (as quoted by Mock et al., Physical Review B 96, 245205, 2017), so hole barriers are probably too low. So these values are this method's, and aren't known to be a real contact's.", "properties": {}}, "notes": ["on this polar face the barrier is rough, as the potential's slope in the semiconductor's middle is followed in a straight line to the face", "every interface is clean and at 0 K; the search lets the outer 3 to 4 Å of each crystal mix, which for a reactive metal can take up most or all of the contact, as that may be only 11 Å thick", "the search is short and can miss the lowest arrangement, and the barriers have no image lowering or band bending", "the k-mesh is shifted to leave out the zone's centre, so states at a band's very edge aren't sampled; a negative barrier means that the Fermi level lies in the band, and its size is rough", "VASP supplied the band edges' small steps from the k-mesh to the true extrema, and the spin–orbit shift", "in choosing the cells, any more or less O than a stoichiometric face has was priced at whichever end of the semiconductor's range of chemical potentials favours it least", "the search could add or remove outer atoms, so the element that meets the contact needn't be the one that usually ends this face"], "caution": "Some of these results are doubtful; see the notes after them.", "electron_barrier_eV": -0.15, "hole_barrier_eV": 2.65, "hse06_band_gap_eV": 2.5, "interface_energy_J_per_m2": 0.85, "interface_energy_with_no_reservoir_J_per_m2": 0.88, "values_are": "means over the cells", "cells_without_a_result": 0, "barrier_standard_error_eV": 0.19, "barrier_standard_error_is": "from the 0.27 eV by which such a contact's cells usually scatter", "chemical_potentials_against_the_elements_eV": {"Zn": -1.64, "O": -1.64, "Ag": -0.03, "In": -0.08}, "cells": [{"contact_face": "(110)", "contact_strains_percent": [3.2, -5.2], "area_angstrom2": 72.7, "formula": "Ag37In18O72Zn72", "electron_barrier_eV": -0.27, "hole_barrier_eV": 2.77, "interface_energy_J_per_m2": 0.97, "rough_electron_barrier_at_the_opposite_face_eV": 0.5, "k_mesh": [6, 2, 1], "largest_force_eV_per_angstrom": 0.044, "relaxation_settled": true, "thickest_mixed_layer_angstrom": 0.0, "contact_atoms": 55, "contact_atoms_over_3.6_angstrom_from_the_semiconductors": 42, "structure_from_the_learned_potential": {"lattice_angstrom": [[0.0, 5.61, 0.0], [-12.955, 0.0, 0.0], [1.288, 0.431, 38.427]], "species": ["In", "Ag", "In", "In", "Ag", "Ag", "Ag", "Ag", "Ag", "Ag", "Ag", "Ag", "Ag", "Ag", "In", "In", "In", "In", "In", "O", "O", "O", "O", "O", "O", "O", "O", "Zn", "Zn", "Zn", "Zn", "Zn", "Zn", "Zn", "Zn", "O", "O", "O", "O", "O", "O", "O", "O", "Zn", "Zn", "Zn", "Zn", "Zn", "Zn", "Zn", "Zn", "O", "O", "O", "O", "O", "O", "O", "O", "Zn", "Zn", "Zn", "Zn", "Zn", "Zn", "Zn", "Zn", "O", "O", "O", "O", "O", "O", "O", "O", "Zn", "Zn", "Zn", "Zn", "Zn", "Zn", "Zn", "Zn", "O", "O", "O", "O", "O", "O", "O", "O", "Zn", "Zn", "Zn", "Zn", "Zn", "Zn", "Zn", "Zn", "O", "O", "O", "O", "O", "O", "O", "O", "Zn", "Zn", "Zn", "Zn", "Zn", "Zn", "Zn", "Zn", "O", "O", "O", "O", "O", "O", "O", "O", "Zn", "Zn", "Zn", "Zn", "Zn", "Zn", "Zn", "Zn", "Zn", "Zn", "O", "O", "O", "O", "O", "O", "O", "Zn", "O", "Zn", "Zn", "Zn", "Zn", "Zn", "Zn", "Zn", "O", "O", "O", "O", "O", "Zn", "O", "Zn", "O", "O", "Zn", "Zn", "Zn", "Zn", "In", "In", "Ag", "Ag", "In", "In", "Ag", "Ag", "Ag", "Ag", "Ag", "Ag", "In", "In", "In", "Ag", "Ag", "Ag", "Ag", "Ag", "Ag", "Ag", "Ag", "Ag", "Ag", "In", "Ag", "In", "Ag", "In", "Ag", "Ag", "Ag", "Ag", "Ag", "Ag"], "cartesian_positions_angstrom": [[-1.791, 0.015, -16.368], [-1.799, 2.819, -16.344], [-6.17, 0.014, -16.333], [-10.534, 0.006, -16.261], [-10.47, 2.826, -16.233], [-6.2, 2.835, -16.224], [-3.926, 1.437, -14.923], [-8.349, 1.401, -14.869], [-3.895, 4.198, -14.882], [-12.741, 4.238, -14.718], [-12.754, 1.428, -14.691], [-8.301, 4.162, -14.436], [-10.603, 0.022, -13.39], [-5.913, 5.581, -13.47], [-1.664, 2.872, -13.04], [-10.904, 2.844, -12.996], [-5.503, 2.807, -12.96], [-2.513, 0.071, -12.873], [-8.153, 0.983, -12.161], [-11.285, 2.831, -10.831], [-4.923, 2.823, -10.825], [-1.624, 2.851, -10.82], [-3.222, 0.035, -10.79], [-6.609, 5.63, -10.729], [-9.592, 0.032, -10.734], [-8.111, 2.614, -10.666], [-12.948, 0.032, -10.747], [-11.339, 4.744, -10.236], [-4.889, 4.735, -10.232], [0.005, 1.87, -10.215], [-3.251, 1.926, -10.172], [-1.546, 4.71, -10.109], [-8.106, 4.481, -10.062], [-6.404, 1.85, -9.949], [-9.83, 1.866, -9.942], [-4.858, 4.686, -8.236], [-11.321, 4.679, -8.22], [-3.244, 1.893, -8.205], [0.0, 1.901, -8.211], [-1.625, 4.687, -8.147], [-8.093, 4.621, -8.108], [-6.45, 1.862, -8.032], [-9.743, 1.858, -8.028], [-12.936, 0.025, -7.569], [-3.248, 0.019, -7.551], [-1.614, 2.81, -7.536], [-6.467, 5.564, -7.495], [-9.725, 5.561, -7.49], [-4.818, 2.849, -7.496], [-11.385, 2.845, -7.495], [-8.1, 2.768, -7.433], [-9.72, -0.009, -5.526], [-11.351, 2.814, -5.532], [-6.471, -0.01, -5.532], [-8.096, 2.796, -5.484], [-3.239, 0.009, -5.572], [-4.844, 2.816, -5.536], [-0.001, 0.008, -5.58], [-1.621, 2.81, -5.56], [-11.354, 4.683, -4.898], [-0.012, 1.865, -4.905], [-8.097, 4.676, -4.891], [-9.736, 1.864, -4.9], [-4.843, 4.682, -4.895], [-6.46, 1.863, -4.9], [-1.616, 4.682, -4.92], [-3.228, 1.868, -4.903], [-11.336, 4.675, -2.929], [0.0, 1.87, -2.929], [-8.097, 4.675, -2.929], [-9.716, 1.87, -2.929], [-4.858, 4.675, -2.929], [-6.478, 1.87, -2.929], [-1.619, 4.675, -2.929], [-3.239, 1.87, -2.929], [-9.716, 0.0, -2.296], [-11.336, 2.805, -2.296], [-6.478, 0.0, -2.296], [-8.097, 2.805, -2.296], [-3.239, 0.0, -2.296], [-4.858, 2.805, -2.296], [0.0, 0.0, -2.296], [-1.619, 2.805, -2.296], [-9.716, 0.0, -0.316], [-11.336, 2.805, -0.316], [-6.478, 0.0, -0.316], [-8.097, 2.805, -0.316], [-3.239, 0.0, -0.316], [-4.858, 2.805, -0.316], [0.0, 0.0, -0.316], [-1.619, 2.805, -0.316], [-11.336, 4.675, 0.316], [0.0, 1.87, 0.316], [-8.097, 4.675, 0.316], [-9.716, 1.87, 0.316], [-4.858, 4.675, 0.316], [-6.478, 1.87, 0.316], [-1.619, 4.675, 0.316], [-3.239, 1.87, 0.316], [-11.336, 4.675, 2.296], [0.0, 1.87, 2.296], [-8.097, 4.675, 2.296], [-9.716, 1.87, 2.296], [-4.858, 4.675, 2.296], [-6.478, 1.87, 2.296], [-1.619, 4.675, 2.296], [-3.239, 1.87, 2.296], [-9.716, 0.0, 2.929], [-11.336, 2.805, 2.929], [-6.478, 0.0, 2.929], [-8.097, 2.805, 2.929], [-3.239, 0.0, 2.929], [-4.858, 2.805, 2.929], [0.0, 0.0, 2.929], [-1.619, 2.805, 2.929], [-9.722, 0.001, 4.923], [-11.336, 2.807, 4.918], [-6.479, -0.0, 4.916], [-8.098, 2.802, 4.917], [-3.239, -0.0, 4.917], [-4.858, 2.804, 4.928], [0.004, 0.002, 4.923], [-1.619, 2.802, 4.916], [-11.337, 4.669, 5.531], [0.002, 1.873, 5.521], [-8.1, 4.672, 5.51], [-9.72, 1.873, 5.521], [-4.86, 4.679, 5.515], [-6.484, 1.865, 5.522], [-1.618, 4.672, 5.509], [-3.234, 1.866, 5.521], [-4.859, 2.806, 8.045], [-3.224, -0.015, 8.115], [-8.1, 4.672, 7.506], [-9.718, 1.88, 7.52], [0.001, 1.88, 7.52], [-1.617, 4.67, 7.505], [-11.337, 4.66, 7.539], [-6.49, 1.858, 7.525], [-4.859, 4.69, 7.518], [-6.494, 5.595, 8.118], [-3.228, 1.859, 7.525], [-9.711, 0.008, 8.082], [-0.009, 0.008, 8.082], [-8.104, 2.815, 8.121], [-11.337, 2.786, 8.143], [-1.615, 2.814, 8.121], [-4.863, 4.66, 10.74], [-3.244, 1.853, 10.638], [-6.518, 5.582, 10.14], [-8.076, 2.828, 10.124], [-9.734, 0.02, 10.08], [0.01, 5.63, 10.08], [-1.647, 2.827, 10.124], [-6.479, 1.855, 10.634], [-11.34, 2.778, 10.176], [-11.34, 4.671, 10.588], [-4.861, 2.806, 10.05], [-3.204, 5.579, 10.136], [-0.028, 1.854, 10.829], [-8.146, 4.688, 10.865], [-9.698, 1.855, 10.828], [-1.578, 4.686, 10.867], [-4.777, 0.508, 13.109], [-4.896, 3.301, 13.248], [-9.122, 0.437, 13.086], [-0.608, 0.446, 13.088], [-9.133, 3.256, 13.192], [-0.572, 3.263, 13.196], [-7.032, 4.66, 14.69], [-11.334, 1.838, 14.512], [-6.995, 1.851, 14.653], [-11.333, 4.642, 14.579], [-2.706, 1.868, 14.683], [-2.69, 4.661, 14.69], [-9.191, 0.444, 16.099], [-0.512, 0.442, 16.096], [-4.87, 0.439, 16.228], [-4.868, 3.249, 16.199], [-9.187, 3.24, 16.139], [-0.522, 3.243, 16.146], [-7.042, 4.647, 17.693], [-7.044, 1.839, 17.673], [-11.322, 4.647, 17.63], [-11.324, 1.839, 17.614], [-2.697, 4.647, 17.679], [-2.693, 1.84, 17.662], [-9.191, 0.436, 19.14], [-9.184, 3.243, 19.147], [-0.518, 0.438, 19.095], [-0.517, 3.245, 19.118], [-4.887, 0.429, 19.166], [-4.885, 3.238, 19.176], [-7.056, 1.843, 20.659], [-7.056, 4.645, 20.724], [-11.322, 1.85, 20.633], [-11.316, 4.643, 20.642], [-2.701, 1.844, 20.6], [-2.708, 4.642, 20.631]]}, "structure_relaxed_in_r2scan": {"lattice_angstrom": [[0.0, 5.61, 0.0], [-12.955, 0.0, 0.0], [1.336, 0.347, 38.729]], "species": ["In", "Ag", "In", "In", "Ag", "Ag", "Ag", "Ag", "Ag", "Ag", "Ag", "Ag", "Ag", "Ag", "In", "In", "In", "In", "In", "O", "O", "O", "O", "O", "O", "O", "O", "Zn", "Zn", "Zn", "Zn", "Zn", "Zn", "Zn", "Zn", "O", "O", "O", "O", "O", "O", "O", "O", "Zn", "Zn", "Zn", "Zn", "Zn", "Zn", "Zn", "Zn", "O", "O", "O", "O", "O", "O", "O", "O", "Zn", "Zn", "Zn", "Zn", "Zn", "Zn", "Zn", "Zn", "O", "O", "O", "O", "O", "O", "O", "O", "Zn", "Zn", "Zn", "Zn", "Zn", "Zn", "Zn", "Zn", "O", "O", "O", "O", "O", "O", "O", "O", "Zn", "Zn", "Zn", "Zn", "Zn", "Zn", "Zn", "Zn", "O", "O", "O", "O", "O", "O", "O", "O", "Zn", "Zn", "Zn", "Zn", "Zn", "Zn", "Zn", "Zn", "O", "O", "O", "O", "O", "O", "O", "O", "Zn", "Zn", "Zn", "Zn", "Zn", "Zn", "Zn", "Zn", "Zn", "Zn", "O", "O", "O", "O", "O", "O", "O", "Zn", "O", "Zn", "Zn", "Zn", "Zn", "Zn", "Zn", "Zn", "O", "O", "O", "O", "O", "Zn", "O", "Zn", "O", "O", "Zn", "Zn", "Zn", "Zn", "In", "In", "Ag", "Ag", "In", "In", "Ag", "Ag", "Ag", "Ag", "Ag", "Ag", "In", "In", "In", "Ag", "Ag", "Ag", "Ag", "Ag", "Ag", "Ag", "Ag", "Ag", "Ag", "In", "Ag", "In", "Ag", "In", "Ag", "Ag", "Ag", "Ag", "Ag", "Ag"], "cartesian_positions_angstrom": [[-1.772, 0.044, -16.36], [-1.82, 2.849, -16.454], [-6.256, 0.071, -16.464], [-10.578, 0.053, -16.411], [-10.481, 2.862, -16.502], [-6.294, 2.871, -16.425], [-3.998, 1.456, -15.072], [-8.441, 1.47, -14.926], [-4.006, 4.21, -15.087], [-12.665, 4.247, -14.838], [-12.689, 1.472, -14.834], [-8.366, 4.246, -14.753], [-10.57, 0.05, -13.462], [-5.935, 5.594, -13.602], [-1.595, 2.881, -12.993], [-10.852, 2.867, -13.02], [-5.564, 2.824, -12.933], [-2.646, 0.06, -12.864], [-8.091, 0.885, -12.154], [-11.265, 2.819, -10.835], [-4.901, 2.818, -10.775], [-1.594, 2.844, -10.758], [-3.242, 0.028, -10.735], [-6.63, 5.608, -10.62], [-9.573, 0.002, -10.719], [-8.099, 2.579, -10.676], [-12.932, 0.024, -10.671], [-11.317, 4.725, -10.242], [-4.906, 4.724, -10.208], [0.033, 1.871, -10.195], [-3.233, 1.926, -10.155], [-1.558, 4.716, -10.098], [-8.113, 4.431, -10.03], [-6.39, 1.844, -9.936], [-9.814, 1.838, -9.958], [-4.857, 4.678, -8.192], [-11.312, 4.666, -8.202], [-3.235, 1.887, -8.171], [0.013, 1.897, -8.176], [-1.623, 4.683, -8.118], [-8.101, 4.604, -8.07], [-6.449, 1.858, -8.005], [-9.739, 1.848, -8.029], [-12.928, 0.015, -7.583], [-3.246, 0.014, -7.546], [-1.605, 2.807, -7.534], [-6.472, 5.558, -7.5], [-9.725, 5.558, -7.489], [-4.813, 2.84, -7.489], [-11.37, 2.838, -7.492], [-8.101, 2.75, -7.423], [-9.719, -0.016, -5.513], [-11.346, 2.808, -5.517], [-6.472, -0.018, -5.52], [-8.096, 2.785, -5.465], [-3.237, 0.003, -5.552], [-4.842, 2.808, -5.516], [0.004, 0.002, -5.572], [-1.616, 2.804, -5.543], [-11.352, 4.677, -4.906], [-0.008, 1.858, -4.915], [-8.095, 4.669, -4.9], [-9.735, 1.856, -4.904], [-4.842, 4.678, -4.903], [-6.456, 1.855, -4.908], [-1.612, 4.679, -4.93], [-3.224, 1.865, -4.91], [-11.336, 4.675, -2.929], [0.0, 1.87, -2.929], [-8.097, 4.675, -2.929], [-9.716, 1.87, -2.929], [-4.858, 4.675, -2.929], [-6.478, 1.87, -2.929], [-1.619, 4.675, -2.929], [-3.239, 1.87, -2.929], [-9.716, 0.0, -2.296], [-11.336, 2.805, -2.296], [-6.478, 0.0, -2.296], [-8.097, 2.805, -2.296], [-3.239, 0.0, -2.296], [-4.858, 2.805, -2.296], [0.0, 0.0, -2.296], [-1.619, 2.805, -2.296], [-9.716, 0.0, -0.316], [-11.336, 2.805, -0.316], [-6.478, 0.0, -0.316], [-8.097, 2.805, -0.316], [-3.239, 0.0, -0.316], [-4.858, 2.805, -0.316], [0.0, 0.0, -0.316], [-1.619, 2.805, -0.316], [-11.336, 4.675, 0.316], [0.0, 1.87, 0.316], [-8.097, 4.675, 0.316], [-9.716, 1.87, 0.316], [-4.858, 4.675, 0.316], [-6.478, 1.87, 0.316], [-1.619, 4.675, 0.316], [-3.239, 1.87, 0.316], [-11.336, 4.675, 2.296], [0.0, 1.87, 2.296], [-8.097, 4.675, 2.296], [-9.716, 1.87, 2.296], [-4.858, 4.675, 2.296], [-6.478, 1.87, 2.296], [-1.619, 4.675, 2.296], [-3.239, 1.87, 2.296], [-9.716, 0.0, 2.929], [-11.336, 2.805, 2.929], [-6.478, 0.0, 2.929], [-8.097, 2.805, 2.929], [-3.239, 0.0, 2.929], [-4.858, 2.805, 2.929], [0.0, 0.0, 2.929], [-1.619, 2.805, 2.929], [-9.72, -0.002, 4.91], [-11.333, 2.804, 4.902], [-6.48, -0.002, 4.9], [-8.096, 2.8, 4.904], [-3.238, -0.007, 4.904], [-4.86, 2.798, 4.915], [0.012, -0.003, 4.906], [-1.614, 2.795, 4.9], [-11.332, 4.664, 5.542], [0.009, 1.868, 5.522], [-8.097, 4.671, 5.515], [-9.718, 1.871, 5.524], [-4.864, 4.677, 5.515], [-6.486, 1.861, 5.53], [-1.61, 4.668, 5.5], [-3.231, 1.864, 5.517], [-4.855, 2.801, 8.039], [-3.216, -0.028, 8.092], [-8.091, 4.672, 7.49], [-9.716, 1.88, 7.501], [0.012, 1.872, 7.498], [-1.601, 4.666, 7.47], [-11.328, 4.648, 7.526], [-6.493, 1.851, 7.514], [-4.869, 4.688, 7.498], [-6.495, 5.592, 8.158], [-3.217, 1.859, 7.499], [-9.703, 0.008, 8.096], [-0.0, 0.004, 8.103], [-8.107, 2.817, 8.138], [-11.333, 2.774, 8.173], [-1.597, 2.813, 8.125], [-4.853, 4.65, 10.733], [-3.218, 1.847, 10.59], [-6.514, 5.589, 10.167], [-8.07, 2.835, 10.115], [-9.724, 0.024, 10.068], [0.038, 5.625, 10.08], [-1.615, 2.821, 10.103], [-6.465, 1.876, 10.637], [-11.334, 2.76, 10.18], [-11.316, 4.658, 10.584], [-4.844, 2.797, 10.019], [-3.183, 5.548, 10.073], [-0.021, 1.841, 10.88], [-8.158, 4.695, 10.908], [-9.676, 1.849, 10.865], [-1.548, 4.684, 10.866], [-4.038, 0.529, 12.96], [-5.254, 3.325, 13.219], [-9.136, 0.486, 13.144], [-0.776, 0.503, 13.136], [-9.222, 3.308, 13.195], [-0.581, 3.319, 13.238], [-7.123, 4.685, 14.852], [-11.4, 1.859, 14.634], [-7.07, 1.87, 14.797], [-11.384, 4.673, 14.676], [-2.68, 1.912, 14.962], [-2.691, 4.654, 14.947], [-9.247, 0.466, 16.215], [-0.501, 0.454, 16.272], [-4.912, 0.457, 16.246], [-4.907, 3.265, 16.26], [-9.265, 3.259, 16.224], [-0.514, 3.266, 16.295], [-7.048, 4.646, 17.795], [-7.052, 1.84, 17.76], [-11.337, 4.648, 17.788], [-11.346, 1.846, 17.739], [-2.718, 4.652, 17.838], [-2.718, 1.846, 17.833], [-9.182, 0.425, 19.236], [-9.183, 3.222, 19.22], [-0.532, 0.426, 19.299], [-0.523, 3.231, 19.293], [-4.886, 0.432, 19.287], [-4.894, 3.235, 19.274], [-7.054, 1.819, 20.742], [-7.06, 4.627, 20.758], [-11.319, 1.806, 20.725], [-11.306, 4.61, 20.765], [-2.704, 1.82, 20.749], [-2.702, 4.627, 20.746]]}}, {"contact_face": "(111)", "contact_strains_percent": [-5.2, -5.2], "area_angstrom2": 27.3, "formula": "Ag16In6O27Zn27", "electron_barrier_eV": -0.03, "hole_barrier_eV": 2.53, "interface_energy_J_per_m2": 0.72, "rough_electron_barrier_at_the_opposite_face_eV": 0.13, "k_mesh": [6, 6, 1], "largest_force_eV_per_angstrom": 0.041, "relaxation_settled": true, "thickest_mixed_layer_angstrom": 0.0, "contact_atoms": 22, "contact_atoms_over_3.6_angstrom_from_the_semiconductors": 15, "structure_from_the_learned_potential": {"lattice_angstrom": [[0.0, 5.61, 0.0], [-4.858, -2.805, 0.0], [-0.081, 1.902, 38.629]], "species": ["Ag", "Ag", "Ag", "In", "In", "Ag", "O", "O", "O", "Zn", "Zn", "Zn", "O", "O", "O", "Zn", "Zn", "Zn", "O", "O", "O", "Zn", "Zn", "Zn", "O", "O", "O", "Zn", "Zn", "Zn", "O", "O", "O", "Zn", "Zn", "Zn", "O", "O", "O", "Zn", "Zn", "Zn", "O", "O", "O", "Zn", "Zn", "Zn", "O", "O", "O", "Zn", "Zn", "Zn", "O", "O", "O", "Zn", "Zn", "Zn", "Ag", "Ag", "Ag", "In", "In", "Ag", "Ag", "Ag", "Ag", "Ag", "Ag", "In", "Ag", "Ag", "Ag", "In"], "cartesian_positions_angstrom": [[-0.124, 3.853, -15.121], [-1.453, 0.962, -15.129], [-3.277, 3.602, -15.123], [-3.244, 0.007, -13.008], [-1.623, 2.797, -12.932], [-4.849, 2.808, -12.925], [-3.238, 0.002, -10.813], [-1.619, 2.806, -10.773], [0.001, 5.611, -10.678], [-1.618, -0.921, -10.116], [-4.847, -0.942, -10.114], [-3.25, 1.864, -10.112], [-1.628, 4.672, -8.151], [-3.23, 1.864, -8.149], [-4.855, -0.924, -8.15], [0.0, 5.61, -7.522], [-1.618, 2.806, -7.501], [-3.238, 0.0, -7.493], [-3.239, 0.002, -5.533], [0.0, 0.002, -5.553], [-1.619, 2.806, -5.538], [-0.001, 1.867, -4.902], [-1.616, 4.676, -4.901], [-3.242, 1.873, -4.902], [0.0, 1.87, -2.929], [-1.619, 4.675, -2.929], [-3.239, 1.87, -2.929], [-3.239, 0.0, -2.296], [0.0, 0.0, -2.296], [-1.619, 2.805, -2.296], [-3.239, 0.0, -0.316], [0.0, 0.0, -0.316], [-1.619, 2.805, -0.316], [0.0, 1.87, 0.316], [-1.619, 4.675, 0.316], [-3.239, 1.87, 0.316], [0.0, 1.87, 2.296], [-1.619, 4.675, 2.296], [-3.239, 1.87, 2.296], [-3.239, 0.0, 2.929], [0.0, 0.0, 2.929], [-1.619, 2.805, 2.929], [-3.245, -0.002, 4.916], [-0.001, 0.006, 4.916], [-1.615, 2.802, 4.916], [-0.001, 1.869, 5.541], [-1.621, 4.674, 5.504], [-3.24, 1.869, 5.505], [-3.24, 1.869, 7.497], [-1.621, -0.936, 7.496], [-0.002, 1.869, 7.55], [-0.002, 5.585, 8.105], [-3.22, 0.011, 8.106], [-1.642, 2.816, 8.105], [-0.004, 5.579, 10.108], [-1.648, 2.819, 10.108], [-3.216, 0.013, 10.109], [-4.862, -0.937, 10.529], [-1.623, 4.672, 10.854], [-3.244, 1.868, 10.857], [-2.423, 0.475, 13.168], [-2.443, 3.266, 13.17], [-4.85, 1.85, 13.181], [-4.858, -0.943, 13.448], [-1.636, -0.931, 15.764], [-1.639, 1.878, 15.905], [-4.06, 0.469, 15.908], [-4.069, -2.339, 15.913], [-3.262, -0.926, 18.435], [-0.828, 3.283, 18.432], [-0.832, 0.479, 18.441], [-3.259, 1.878, 18.433], [-0.023, 4.646, 20.966], [-2.408, 0.501, 20.966], [-2.484, 3.318, 20.937], [-0.022, 1.886, 21.146]]}, "structure_relaxed_in_r2scan": {"lattice_angstrom": [[0.0, 5.61, 0.0], [-4.858, -2.805, 0.0], [-0.101, 1.919, 38.582]], "species": ["Ag", "Ag", "Ag", "In", "In", "Ag", "O", "O", "O", "Zn", "Zn", "Zn", "O", "O", "O", "Zn", "Zn", "Zn", "O", "O", "O", "Zn", "Zn", "Zn", "O", "O", "O", "Zn", "Zn", "Zn", "O", "O", "O", "Zn", "Zn", "Zn", "O", "O", "O", "Zn", "Zn", "Zn", "O", "O", "O", "Zn", "Zn", "Zn", "O", "O", "O", "Zn", "Zn", "Zn", "O", "O", "O", "Zn", "Zn", "Zn", "Ag", "Ag", "Ag", "In", "In", "Ag", "Ag", "Ag", "Ag", "Ag", "Ag", "In", "Ag", "Ag", "Ag", "In"], "cartesian_positions_angstrom": [[-0.146, 3.858, -15.114], [-1.466, 0.973, -15.11], [-3.27, 3.601, -15.114], [-3.263, -0.014, -13.022], [-1.616, 2.813, -12.937], [-4.837, 2.808, -12.936], [-3.239, 0.001, -10.821], [-1.62, 2.806, -10.776], [-0.001, 5.61, -10.674], [-1.621, -0.92, -10.119], [-4.846, -0.94, -10.118], [-3.25, 1.863, -10.119], [-1.629, 4.672, -8.147], [-3.23, 1.863, -8.148], [-4.855, -0.924, -8.148], [0.0, 5.61, -7.532], [-1.619, 2.805, -7.508], [-3.238, 0.0, -7.499], [-3.239, 0.001, -5.528], [-0.0, 0.001, -5.55], [-1.62, 2.805, -5.534], [-0.002, 1.866, -4.907], [-1.616, 4.676, -4.907], [-3.242, 1.874, -4.907], [0.0, 1.87, -2.929], [-1.619, 4.675, -2.929], [-3.239, 1.87, -2.929], [-3.239, 0.0, -2.296], [0.0, 0.0, -2.296], [-1.619, 2.805, -2.296], [-3.239, 0.0, -0.316], [0.0, 0.0, -0.316], [-1.619, 2.805, -0.316], [0.0, 1.87, 0.316], [-1.619, 4.675, 0.316], [-3.239, 1.87, 0.316], [0.0, 1.87, 2.296], [-1.619, 4.675, 2.296], [-3.239, 1.87, 2.296], [-3.239, 0.0, 2.929], [0.0, 0.0, 2.929], [-1.619, 2.805, 2.929], [-3.245, -0.005, 4.906], [0.0, 0.007, 4.906], [-1.613, 2.8, 4.906], [0.0, 1.869, 5.554], [-1.619, 4.674, 5.514], [-3.239, 1.869, 5.514], [-3.238, 1.868, 7.488], [-1.618, -0.938, 7.488], [0.002, 1.867, 7.544], [0.001, 5.581, 8.129], [-3.214, 0.011, 8.128], [-1.64, 2.815, 8.127], [0.002, 5.577, 10.111], [-1.639, 2.814, 10.108], [-3.208, 0.01, 10.109], [-4.853, -0.938, 10.56], [-1.616, 4.666, 10.884], [-3.235, 1.866, 10.894], [-2.439, 0.448, 13.168], [-2.461, 3.241, 13.185], [-4.861, 1.826, 13.182], [-4.879, -0.964, 13.461], [-1.619, -0.918, 15.737], [-1.626, 1.885, 15.936], [-4.049, 0.484, 15.921], [-4.056, -2.32, 15.939], [-3.266, -0.915, 18.45], [-0.838, 3.28, 18.454], [-0.826, 0.478, 18.452], [-3.264, 1.88, 18.425], [-0.028, 4.651, 20.959], [-2.402, 0.512, 20.956], [-2.501, 3.336, 20.934], [-0.036, 1.903, 21.164]]}}], "notes_on_the_results": {"notes": ["at electron barriers under 0.37 eV the Fermi level is inside r²SCAN's own conduction band, whose electrons may hold the barrier up", "the search could add or remove atoms at the chemical potentials given, as if from a reservoir, and the interface energy includes what that gained; had the two crystals been their only source, with pure elements left over, the same cells would give 0.88 J/m², or less if those elements reacted in turn"]}, "run_times": ["structure search with the learned potential PET-MAD, 2 runs (76 to 199 atoms): 352 to 718 s each on 16 vCPUs (AMD EPYC).", "r²SCAN relaxation in our DFT code, 2 runs (76 to 199 atoms): 93 to 388 s each on 16 vCPUs (Intel Xeon).", "r²SCAN single point in our DFT code (199 atoms): 4,602 s on 16 vCPUs (Intel Xeon).", "r²SCAN single point in our DFT code (76 atoms): 90 s on 16 vCPUs (Intel Xeon)."]}